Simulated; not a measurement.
{"formula": "La2Pt4AgAl3", "space_group": "P-4m2", "property": "optical response and colour of a metal", "method": {"name": "r²SCAN", "program": "dft", "known_error": "In our tests on 21 metals, its reflectance near 633 nm missed the measured one by 4 percentage points in the median, but by 19 to 28 in copper, TiN and AuAl₂, and in an earlier test by 38 in VN."}, "notes": ["The spectrum is that of independent particles, without local fields or spin–orbit coupling. The free electrons' damping isn't calculated, but taken as 0.1 eV. The transitions between bands are smeared by 0.1 eV, and their lifetimes, which would smooth peaks and dips, are left out.", "A reflectance is a flat surface's at normal incidence, and the colour is that of its mirror reflection in daylight. They and ε are means over polarisations. The film is free-standing and has that mean ε, and the sunlight is AM1.5G. The sphere is far smaller than the wavelength, and a value for a range is a mean over photon energy. The dip is the lowest clear local minimum from 390 to 750 nm, and its place is only rough.", "r²SCAN misplaces the f levels of La, so the transitions from or to them are unreliable.", "The lowest plasmon is taken as the first energy at which ε₁ rises through zero with an ε₂ under 2, or under 5 if that zero is sharp. The strongest peak of energy loss can lie far higher. Over 8 eV ε₁ often grazes zero, so the plasmon can be many eV wide, and another zero could have counted. Its energy hasn't been tested against measurement."], "values": {"unscreened_plasma_energy_of_free_electrons_eV": 4.09, "least_unscreened_plasma_energy_over_polarisations_eV": 2.94, "polarisation_of_plasmon_and_onset": "across c", "lowest_plasmon_eV": 12.44, "interband_onset_eV": null, "reflectance_percent": {"450 nm": 42, "550 nm": 48, "633 nm": 59, "650 nm": 59}, "permittivity_at_633_nm": {"ε1": -5.6, "ε2": 14}, "dip_in_reflectance": {"wavelength_nm": 470, "reflectance_percent": 40}, "interband_ε2": {"0.5 eV": 90, "0.75 eV": 56, "1 eV": 35, "1.25 eV": 25, "1.5 eV": 17, "2 eV": 13, "3 eV": 11, "5 eV": 7.4}, "plasmonic_quality_−ε1/ε2_at_633_nm": 0.41, "colour_CIELAB": {"L*": 76, "a*": 7, "b*": 8, "C*": 11}, "sunlight_absorbed_by_an_opaque_piece_percent": 39, "daylight_through_a_10_nm_film_percent": 37, "width_of_hyperbolic_range_eV": 0.0, "absorption_of_a_small_sphere_in_water_um2_per_um3": {"400 to 700 nm": 21, "700 to 1350 nm": 5.7}, "mean_interband_ε2_from_800_to_2500_nm": 40}, "structure": {"cell": {"a": 4.229, "c": 11.072}, "sites": [["La", "2g", 0, 0.5, 0.2522], ["Pt", "1a", 0, 0, 0], ["Pt", "1b", 0.5, 0.5, 0], ["Pt", "2g", 0, 0.5, 0.654], ["Ag", "1c", 0.5, 0.5, 0.5], ["Al", "1d", 0, 0, 0.5], ["Al", "2g", 0, 0.5, 0.8793]], "relaxed_in": "r²SCAN", "starting_structure": "a calculated one from the Alexandria database"}, "ground_state": {"method": "r²SCAN", "program": "dft", "energy_above_hull_meV_per_atom": 60, "magnetic_order": "none"}, "notes_on_the_results": {"notes": ["The free electrons' plasma energy is 4.09 eV (4.6 across c and 2.9 along c). The plasmon is given for light polarised across c, where the crystal conducts best. That polarisation's ε₁ first rises through zero at 2.53 eV, but with an ε₂ of 11 that is too damped to count as a plasmon. The lowest zero that is sharp, or has little loss, is the plasmon at 12.44 eV.", "Up to 8 eV, the mean ε₂ of the transitions between bands has a local peak of 12 at 2.9 eV. For light polarised across c, the ε₂ of the transitions between bands is already over 1 at 0.3 eV, the lowest energy that is looked at, so no onset is given. A clear window, in which it stays under 1 just above the plasmon, is looked for only where the plasmon lies under 5 eV.", "At 633 nm, depending on the polarisation, it reflects 57% across c and 61% along c, a contrast of 3 points by the unrounded values.", "Between 0.5 and 5 eV, a small sphere of it in water absorbs with its most prominent peak at 2.32 eV, where its cross-section for each volume is 24 μm² per μm³ and ε is −0.42 + 6.9i for the polarisation that absorbs most. By 5 eV that cross-section has risen further, to 67. The sphere's plasmon needs ε₁ near −3.5 and a small ε₂.", "From 2.81 eV to 4.25 eV, ε₁ is negative for one polarisation and positive for another, and that is the widest of several such stretches. But to count as hyperbolic it has to be larger in size than ε₂ in both, and no such range is 0.05 eV wide. Within that stretch it comes nearest at 3.04 eV, where ε is −3.0 + 12i across c and 4.1 + 10i along c."]}, "run_times": {"this_property": ["r²SCAN single point with independent-particle optics (10 atoms, 300 k-points, 75-point k-mesh for the optics, 168 bands, k·p interpolation between the k-points): 94 s on 4 vCPUs (AMD EPYC)."]}}